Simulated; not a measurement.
{"formula": "V2CAs", "space_group": "P6_3/mmc", "property": "sound speeds, the Debye temperature, and rough estimates of the thermal conductivity", "method": {"name": "Christoffel's equation for sound, starting from the crystal as relaxed in r²SCAN", "program": "dft", "run_in": "r²SCAN", "by_quantity": ["Debye temperature, longitudinal speed of sound, transverse speed of sound: r²SCAN, from the elastic constants"], "in_general": "The elastic constants, from strained cells in the ground state's own method, give the speeds and the Debye temperature. Cahill's model gives the conductivity of a glass, and Slack's formula a rough one for the crystal, with no scattering calculated and the anharmonicity guessed from Poisson's ratio. In our test on 51 measured crystals, with r²SCAN's elastic constants, Slack's was typically off by a factor of 2.6, either way. The ground state's own program gives the stresses. Our own scripts fit the elastic constants to them, and apply the published formulas."}, "structure": {"cell": {"a": 3.11, "c": 11.243}, "sites": [["V", "4f", "1/3", "2/3", 0.5915], ["C", "2a", 0, 0, 0], ["As", "2c", "1/3", "2/3", 0.25]], "relaxed_in": "r²SCAN", "starting_structure": "a calculated one from the Materials Project"}, "values": {"longitudinal_sound_speed_of_a_polycrystal_in_km/s": 7.64, "shear_sound_speed_of_a_polycrystal_in_km/s": 4.41, "Debye_mean_of_the_sound_speeds_in_km/s": 4.87, "highest_sound_speed_in_any_direction_in_km/s": 8.03, "lowest_sound_speed_in_any_direction_in_km/s": 3.86, "acoustic_impedance_of_a_polycrystal_in_MRayl": 50.9, "Debye_temperature_from_the_elastic_constants_in_K": 637, "least_lattice_thermal_conductivity_at_300_K_by_Cahill's_model_in_W/(m_K)": 1.37, "lattice_thermal_conductivity_at_300_K_by_Slack's_formula_in_W/(m_K)": null}, "notes_on_the_results": {"notes": ["Sound, from the elastic constants by the DFT code's r²SCAN: in a polycrystal 7.64 km/s lengthwise and 4.41 in shear, from a bulk modulus of 216 GPa, a shear modulus of 130 GPa and a density of 6.66 g/cm³. Its acoustic impedance is 50.9 MRayl.", "The three waves' speeds in km/s are 7.28, 5.10 and 4.13 along a; 7.34, 5.10 and 5.10 along c. Over all directions they range from 3.86 to 8.03.", "Debye temperature: 637 K, from a mean speed of 4.87 km/s, which is over the single crystal's directions and weights the slowest waves most.", "Cahill's model gives 1.37 W/(m K) at 300 K for the conductivity that its lattice would have as a glass, which is roughly the least that it could have.", "In r²SCAN it is a metal, whose electrons carry and scatter heat, so Slack's estimate is left out."]}, "run_times": {"this_calculation": ["r²SCAN relaxation in a fixed cell for the elastic constants, 4 runs (8 atoms, 2,904 k-points): from 22 s (3 steps) to 2.4 min (5 steps) on 16 vCPUs (AMD EPYC), summing to 4.9 min."]}}